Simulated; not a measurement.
{"formula": "Ca4Sn2N", "space_group": "I4_1/amd", "property": "Bader charges", "method": {"name": "r²SCAN, with Bader's analysis of the density", "program": "our DFT code", "known_error": "In our tests on over 100 crystals, our DFT code's and VASP's mean charges of an element differed by 0.01 e in the median, and by about 0.3 e at most, in perchlorates, where our DFT code's match a calculation with all the electrons."}, "notes": ["A Bader charge is not an oxidation state: in a salt it's usually smaller, and in an alloy it also counts how the atoms share the space.", "Our own script averages the atoms' charges, and gives any maximum of the density on a bond between two like atoms of a non-metal or metalloid to those atoms.", "Electrons between the atoms, as in an electride, count as an atom's unless the density has a maximum there.", "The values leave out spin–orbit coupling."], "structure": {"origin_choice": 2, "cell": {"a": 4.874, "c": 28.936}, "sites": [["Ca", "8e", 0, 0.25, 0.1226], ["Ca", "8e", 0, 0.25, 0.7931], ["Sn", "8e", 0, 0.25, 0.2894], ["N", "4a", 0, 0.75, 0.125]], "relaxed_in": "r²SCAN", "starting_structure": "a calculated one, made by putting other elements into a structure from the Materials Project or the Crystallography Open Database and relaxing it with the learned potential PET-OMat"}, "values": {"mean_charges_e": {"Ca": 1.33, "Sn": -1.64, "N": -2.05}, "mean_basin_volumes_Å3": {"Ca": 14.9, "Sn": 46.2, "N": 19.9}}, "ground_state": {"method": "r²SCAN", "program": "our DFT code", "energy_above_hull_meV_per_atom": 68, "magnetic_order": "none"}, "run_times": {"this_property": ["Our DFT code, r²SCAN single point with Bader charges (14 atoms, 256 k-points): 33 s on 4 vCPUs (AMD EPYC)."]}}